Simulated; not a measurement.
{"formula": "La2Fe2O7", "space_group": "Fd-3m", "property": "surface energy and work function", "of": {"face": "(3 3 1)", "terminations": ["2 O, with LaFe (out of LaFe3) at 0.69 Å, 2 O at 1.39 Å, 2 O at 1.53 Å and La3FeO2 at 1.84 Å beneath it as cut", "O, with 2 Fe (out of LaFe3) at 0.19 Å, O at 0.39 Å, 2 O at 1.02 Å and 2 O at 1.26 Å beneath it as cut"]}, "method": {"name": "r²SCAN on a slab", "program": "dft"}, "notes": ["The cut isn't flat, but goes round some atoms.", "The cut breaks 10.3 La–O (2.23 to 2.62 Å) and 7.7 Fe–O (1.89 to 2.06 Å) bonds per nm², for the two new faces together.", "The slab's two sides differ, so its energy and stress are their means, and any pair of numbers is in the order of the terminations.", "The slab is bare and stoichiometric. A learned potential (PET-OMat) chose its cut and starting positions, from which r²SCAN relaxed it, with its middle held.", "The remaining notes are on the crystal's structure and ground state.", "Without a U, r²SCAN can turn an insulating oxide or halide with moments into a metal.", "r²SCAN can give a metal moments that are too large, or that the real one lacks, and can choose the wrong order."], "caution": "Some of these results are doubtful; see the notes after them.", "values": {"mean_surface_energy_J_per_m2": null, "work_function_eV": null}, "structure": {"origin_choice": 2, "cell": {"a": 10.337}, "sites": [["La", "16c", 0, 0, 0], ["Fe", "16d", 0.5, 0.5, 0.5], ["O", "8a", 0.125, 0.125, 0.125], ["O", "48f", 0.4287, 0.125, 0.125]], "relaxed_in": "r²SCAN", "starting_structure": "a guess, made by putting other elements into another crystal's structure, and relaxing or resizing it with learned potentials", "slab": {"atoms": 132, "thickness_A": 14.2, "surface_cell": {"a": 7.36, "b": 16.27, "gamma": 76.9}}}, "ground_state": {"method": "r²SCAN", "program": "dft", "energy_above_hull_meV_per_atom": 97, "magnetic_order": "antiferromagnetic"}, "notes_on_the_results": {"notes": ["The slab, or the cell that it's set against, may not have kept the crystal's state of spins and orbitals. So its figures are unreliable, and none is given as a value.", "In r²SCAN+U (U = 2.5 eV on Fe) the crystal is a metal. Here it's relaxed and cut without the U, which our slabs keep only for closed shells, or for magnets with a clear gap. The slab's d or f electrons may still have settled in other orbitals than the crystal's, which isn't checked directly.", "The remaining notes are on the crystal's structure and ground state.", "The Fe ions lie on a symmetry axis and, by a rough count from the net moment, may have their d level partly filled, and no run started from a Jahn–Teller distortion that alternates from ion to ion. So r²SCAN could have missed a gap that needs such a distortion, or an order of the orbitals or charges.", "In its magnetic order, a distortion strains the crystal by up to 1.5% and shifts atoms by up to 0.06 Å, which is averaged out in the structure that is given."], "on_the_method": {"known_error": "None applies, since it gives no value."}}, "run_times": {"this_property": ["The learned potential PET-OMat, first guess at the structure, which DFT may not use (44 atoms): 8 s on 4 vCPUs (AMD EPYC).", "The learned potential PET-OMat, screening and relaxations of candidate slabs, 6 runs: from 6 s (at most 96 atoms) to 3.7 min (at most 96 atoms, 2 faces) on 16 vCPUs (AMD EPYC), summing to 9.8 min.", "r²SCAN relaxation in a fixed cell, 3 runs (spin-polarised, cell with vacuum): from 42 s (44 atoms, 25 k-points, 8 steps) to 21 min (132 atoms, 9 k-points, 10 steps) on 16 vCPUs, summing to 23 min.", "r²SCAN relaxation in a fixed cell, 2 runs (132 atoms, 15 k-points, spin-polarised, cell with vacuum): 9.2 min (8 steps) and 14 min (11 steps) on 32 vCPUs (Intel Xeon).", "r²SCAN single point, 3 runs (44 atoms, spin-polarised): from 52 s (64 k-points, cell with vacuum) to 5.8 min (384 k-points) on 16 vCPUs, summing to 7.7 min.", "r²SCAN single point, 5 runs (spin-polarised): from 4.6 min (44 atoms, 448 k-points) to 17 min (132 atoms, 25 k-points, cell with vacuum) on 32 vCPUs (Intel Xeon), summing to 48 min.", "r²SCAN single point with band energies (132 atoms, 25 k-points, bands at 14 k-points, spin-polarised, cell with vacuum): 14 min on 32 vCPUs (Intel Xeon).", "Together these used 56 vCPU-hours.", "These runs were for 5 cuts of its faces together."]}}